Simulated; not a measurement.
{"material": "amorphous LaPO₄ on Ge", "family": "amorphous insulators on silicon, germanium and other cubic channels", "design": {"channel": "Ge", "host": "La", "guest": "P", "share": 0.5, "nitrogen": 0}, "what": "one cell of amorphous LaPO₄", "formula": "La17O68P17", "method": "Quenched from the melt with the learned potential PET-MAD, which also gave the vibrations, and relaxed with its cell in r²SCAN (our DFT code). The gap with vibrations is from one snapshot, so its difference from the gap at rest is noisy. A gap is at Γ. It passes over one filled level for every 20 anions, and up to as many empty ones that are spread over fewer than ten atoms. The optical permittivity is from r²SCAN in VASP.", "check_against_measurements": {"summary": "This method failed its check, against internal photoemission from one group on 12 channels and photoemission from seven groups on silicon. Between channels, a change in the insulator's conduction edge over the channel's valence edge was 0.68 eV off (root mean square), where 0.5 was allowed and predicting no change gives 0.70. A change of insulator was 0.69 eV off for electrons, against 0.64, and 0.87 for holes, against 0.92. Without silica, both were about twice as far off as predicting no change. Against internal photoemission, the conduction edges of insulators other than silica lay 0.5 eV too low on silicon, on average, and 0.5 eV too high on germanium. Barriers for holes were 0.7 eV too high on average, and Al₂O₃'s and HfO₂'s on silicon 0.9 to 2.3 eV too high. Nine of the alloy channels weren't compared, SiGe among them. The channel's gap, which the barrier for electrons subtracts, is unchecked, as are the density, the permittivity and the bonds.", "properties": {}}, "caveats": ["By our own rule, a cell is partly crystallised if its cations' strongest Bragg peak is over half a perfect crystal's. Glassy ones have 0.15 to 0.4 of it, and some lie between.", "The hybrid's gaps of these glasses can miss those of real films by about 2 eV either way. Silica's is 9.9 eV against a measured 8.9 (Afanas'ev and Stesmans, 2000)."], "quench_ps": 13.8, "partly_crystallised": false, "density_g_cm3": 4.439, "optical_permittivity_zz": 3.061, "gap_ev": {"r2scan": 4.93, "hse06": 6.213, "dielectric_dependent_pbe0": 7.728, "dielectric_dependent_pbe0_with_vibrations": 7.398}, "cations": {"La": {"anions_around": 7.647, "median_bond_angstrom": 2.535}, "P": {"anions_around": 4.0, "median_bond_angstrom": 1.536}}, "largest_force_left_ev_angstrom": 0.05, "structure_from_learned_potential": {"lattice_angstrom": [[11.331, 0.0, 0.0], [0.0, 11.331, 0.0], [0.0, 0.0, 11.331]], "sites_fractional": [["O", 0.0678, 0.7705, 0.3286], ["O", 0.8123, 0.3472, 0.882], ["O", 0.9522, 0.144, 0.8453], ["O", 0.1521, 0.5699, 0.0872], ["P", 0.2172, 0.4513, 0.0143], ["P", 0.2637, 0.7591, 0.6103], ["O", 0.4395, 0.2577, 0.3754], ["P", 0.9288, 0.9022, 0.5672], ["O", 0.0999, 0.0286, 0.0103], ["O", 0.4005, 0.7272, 0.625], ["La", 0.3483, 0.0961, 0.6917], ["O", 0.8556, 0.8075, 0.5016], ["P", 0.035, 0.6225, 0.0251], ["O", 0.7639, 0.5554, 0.5328], ["O", 0.6373, 0.3996, 0.2953], ["La", 0.1293, 0.8897, 0.8347], ["La", 0.1016, 0.5786, 0.3274], ["P", 0.5116, 0.7888, 0.6808], ["O", 0.1616, 0.2264, 0.1504], ["La", 0.4204, 0.4522, 0.278], ["O", 0.9928, 0.5305, 0.5248], ["P", 0.0395, 0.1931, 0.7527], ["O", 0.5239, 0.6242, 0.3552], ["La", 0.5057, 0.9003, 0.9355], ["O", 0.9841, 0.5166, 0.9584], ["O", 0.3095, 0.6509, 0.2319], ["O", 0.8151, 0.7417, 0.903], ["O", 0.3444, 0.2893, 0.6315], ["O", 0.5975, 0.4799, 0.0962], ["O", 0.7642, 0.3174, 0.1294], ["O", 0.962, 0.6656, 0.1276], ["O", 0.3805, 0.7166, 0.0189], ["O", 0.8976, 0.111, 0.0795], ["La", 0.4787, 0.5242, 0.9095], ["O", 0.8376, 0.9999, 0.5983], ["O", 0.6145, 0.7762, 0.5959], ["O", 0.4478, 0.8357, 0.3967], ["O", 0.724, 0.89, 0.0484], ["O", 0.3404, 0.4433, 0.0751], ["O", 0.6293, 0.1313, 0.9322], ["P", 0.6432, 0.3697, 0.1605], ["P", 0.1244, 0.2963, 0.261], ["La", 0.9647, 0.3124, 0.0218], ["La", 0.6713, 0.0944, 0.1497], ["O", 0.4894, 0.0102, 0.0901], ["O", 0.2511, 0.8941, 0.612], ["O", 0.248, 0.5043, 0.8904], ["P", 0.5285, 0.7533, 0.3276], ["O", 0.7276, 0.3548, 0.6882], ["La", 0.303, 0.0797, 0.0803], ["P", 0.3601, 0.4229, 0.6118], ["O", 0.4246, 0.0695, 0.496], ["O", 0.8822, 0.5077, 0.7415], ["O", 0.9675, 0.2135, 0.6395], ["O", 0.9244, 0.9234, 0.9597], ["O", 0.7885, 0.0196, 0.3309], ["O", 0.8845, 0.581, 0.3467], ["O", 0.4902, 0.9194, 0.7048], ["P", 0.8719, 0.5103, 0.463], ["La", 0.9014, 0.1628, 0.4383], ["O", 0.2, 0.709, 0.717], ["O", 0.4909, 0.7687, 0.1902], ["O", 0.3099, 0.949, 0.8875], ["La", 0.632, 0.3607, 0.5014], ["O", 0.6545, 0.8034, 0.3281], ["O", 0.2271, 0.7115, 0.4917], ["O", 0.0751, 0.7142, 0.9358], ["O", 0.4328, 0.449, 0.4994], ["La", 0.8686, 0.7964, 0.2802], ["P", 0.3564, 0.7456, 0.1482], ["O", 0.9714, 0.8427, 0.6817], ["O", 0.5508, 0.2694, 0.1456], ["O", 0.0226, 0.9612, 0.4902], ["O", 0.7047, 0.1725, 0.5285], ["O", 0.4295, 0.4765, 0.715], ["O", 0.9889, 0.9355, 0.1765], ["P", 0.7948, 0.8687, 0.9354], ["O", 0.1381, 0.101, 0.7347], ["O", 0.6847, 0.5308, 0.8167], ["La", 0.6437, 0.9718, 0.471], ["O", 0.0193, 0.3759, 0.2225], ["P", 0.9792, 0.0058, 0.0651], ["O", 0.5395, 0.7246, 0.7964], ["O", 0.5466, 0.1736, 0.7404], ["O", 0.2851, 0.8594, 0.1645], ["O", 0.219, 0.3855, 0.3042], ["O", 0.546, 0.3348, 0.8957], ["P", 0.7753, 0.4348, 0.7871], ["La", 0.7835, 0.693, 0.6975], ["P", 0.5304, 0.2057, 0.8738], ["La", 0.0961, 0.5131, 0.7368], ["O", 0.5468, 0.0758, 0.3194], ["La", 0.2112, 0.8961, 0.3753], ["O", 0.0873, 0.3096, 0.8033], ["O", 0.0877, 0.2105, 0.3582], ["O", 0.2371, 0.478, 0.5976], ["O", 0.4051, 0.163, 0.9044], ["O", 0.323, 0.0795, 0.2999], ["La", 0.7633, 0.1473, 0.742], ["O", 0.738, 0.9324, 0.8307], ["P", 0.4299, 0.1251, 0.3709], ["O", 0.8495, 0.3774, 0.442]]}, "structure_after_r2scan": {"lattice_angstrom": [[11.379, -0.174, 0.154], [-0.174, 11.487, 0.086], [0.154, 0.086, 11.385]], "sites_fractional": [["O", 0.0811, 0.7569, 0.3299], ["O", 0.7855, 0.3824, 0.9047], ["O", 0.9371, 0.1579, 0.8454], ["O", 0.1491, 0.5702, 0.0954], ["P", 0.2253, 0.4702, 0.0402], ["P", 0.2705, 0.7691, 0.6262], ["O", 0.4, 0.2559, 0.3682], ["P", 0.9346, 0.9036, 0.5579], ["O", 0.0908, 0.0287, 0.0177], ["O", 0.4058, 0.7405, 0.6301], ["La", 0.3471, 0.1014, 0.698], ["O", 0.8744, 0.7969, 0.4999], ["P", 0.0304, 0.6135, 0.0236], ["O", 0.774, 0.5502, 0.5312], ["O", 0.628, 0.3852, 0.3046], ["La", 0.1249, 0.8897, 0.8407], ["La", 0.1343, 0.5803, 0.3843], ["P", 0.5186, 0.7987, 0.6848], ["O", 0.1506, 0.3533, 0.0764], ["La", 0.4275, 0.4535, 0.2931], ["O", 0.9964, 0.5184, 0.5469], ["P", 0.0345, 0.1929, 0.7508], ["O", 0.5286, 0.6284, 0.3605], ["La", 0.4976, 0.8914, 0.9406], ["O", 0.9929, 0.5005, 0.9656], ["O", 0.314, 0.6461, 0.2453], ["O", 0.806, 0.7407, 0.8998], ["O", 0.3289, 0.2951, 0.6441], ["O", 0.5979, 0.4748, 0.1086], ["O", 0.7531, 0.3076, 0.139], ["O", 0.95, 0.6572, 0.1171], ["O", 0.3828, 0.7063, 0.0286], ["O", 0.886, 0.0995, 0.0783], ["La", 0.4843, 0.5252, 0.9061], ["O", 0.8347, 0.9913, 0.5776], ["O", 0.6198, 0.7893, 0.5964], ["O", 0.4588, 0.838, 0.3974], ["O", 0.7108, 0.8918, 0.0352], ["O", 0.3443, 0.4615, 0.0927], ["O", 0.6356, 0.1444, 0.9213], ["P", 0.6328, 0.3611, 0.1681], ["P", 0.1301, 0.306, 0.217], ["La", 0.9251, 0.3031, 0.0146], ["La", 0.664, 0.0915, 0.1464], ["O", 0.4864, 0.0086, 0.0877], ["O", 0.2546, 0.9005, 0.6299], ["O", 0.2372, 0.4828, 0.9096], ["P", 0.5366, 0.7558, 0.3282], ["O", 0.7566, 0.3491, 0.6957], ["La", 0.3034, 0.0722, 0.0805], ["P", 0.352, 0.425, 0.616], ["O", 0.42, 0.0769, 0.5001], ["O", 0.8832, 0.5239, 0.7559], ["O", 0.9733, 0.1933, 0.6325], ["O", 0.9195, 0.9192, 0.9565], ["O", 0.7787, 0.0447, 0.3261], ["O", 0.9184, 0.5639, 0.3559], ["O", 0.4964, 0.9257, 0.7133], ["P", 0.8847, 0.5001, 0.4731], ["La", 0.8981, 0.1628, 0.4235], ["O", 0.2065, 0.7102, 0.7301], ["O", 0.4948, 0.7673, 0.1929], ["O", 0.3036, 0.9459, 0.9009], ["La", 0.6425, 0.3589, 0.5191], ["O", 0.6635, 0.8066, 0.3233], ["O", 0.2327, 0.7231, 0.5085], ["O", 0.0757, 0.6997, 0.9302], ["O", 0.4444, 0.4405, 0.5136], ["La", 0.8823, 0.7635, 0.2844], ["P", 0.3605, 0.7393, 0.157], ["O", 0.9766, 0.8578, 0.677], ["O", 0.5389, 0.2657, 0.1462], ["O", 0.0282, 0.9652, 0.477], ["O", 0.7122, 0.1737, 0.5288], ["O", 0.3984, 0.4885, 0.7238], ["O", 0.9678, 0.9228, 0.1745], ["P", 0.7886, 0.8668, 0.9283], ["O", 0.1336, 0.1038, 0.7531], ["O", 0.6716, 0.5295, 0.7845], ["La", 0.6376, 0.9787, 0.4618], ["O", 0.9978, 0.3041, 0.234], ["P", 0.9674, 0.9977, 0.0658], ["O", 0.5428, 0.7287, 0.7966], ["O", 0.55, 0.1911, 0.7311], ["O", 0.2898, 0.8498, 0.1689], ["O", 0.1951, 0.3963, 0.2894], ["O", 0.5351, 0.3389, 0.8937], ["P", 0.7741, 0.4441, 0.7879], ["La", 0.785, 0.7003, 0.6926], ["P", 0.5341, 0.2112, 0.8663], ["La", 0.0983, 0.5131, 0.7469], ["O", 0.5453, 0.0993, 0.3241], ["La", 0.2179, 0.8921, 0.3785], ["O", 0.0781, 0.3141, 0.7891], ["O", 0.1781, 0.1869, 0.2138], ["O", 0.2352, 0.4802, 0.5783], ["O", 0.4124, 0.155, 0.8996], ["O", 0.3306, 0.0561, 0.3025], ["La", 0.7628, 0.1318, 0.729], ["O", 0.7443, 0.9293, 0.8192], ["P", 0.4212, 0.1274, 0.3724], ["O", 0.8566, 0.3709, 0.4514]]}, "run_times": ["r²SCAN and HSE06 on the channel's crystal in our DFT code (8 atoms): 44 s on 16 vCPUs (Intel Xeon).", "melt, quench and vibrations of the glass with PET-MAD, 6 runs (102 atoms): 2,076 to 2,611 s each on 4 vCPUs (AMD EPYC).", "r²SCAN relaxation of the glass in our DFT code, 6 runs (102 atoms): 250 to 768 s each on 16 vCPUs (AMD EPYC, Intel Xeon).", "levels of the glass in our DFT code, once with HSE06 and twice with dielectric-dependent PBE0, 6 runs (102 atoms): 249 to 305 s each on 16 vCPUs (AMD EPYC).", "melt and quench of the insulator on the channel with PET-MAD, 10 runs (230 atoms): 786 to 1,246 s each on 16 vCPUs (AMD EPYC, Intel Xeon).", "r²SCAN relaxation of the stack in our DFT code, 10 runs (230 atoms): 304 to 560 s each on 16 vCPUs (AMD EPYC, Intel Xeon)."]}